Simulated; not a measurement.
{"formula": "FePO4", "space_group": "P6_422", "property": "electric field gradients and quadrupole couplings", "method": {"name": "r²SCAN+U (U = 2.5 eV on Fe)", "program": "dft", "known_error": "In our tests on 74 crystals, none a known magnet or with a U, 83 quadrupole couplings lay typically 10% from the measured ones, but small ones can be far off, and in four salts with nearly degenerate d orbitals Fe's Mössbauer splittings were mostly 1.6 to 3 times too large."}, "notes": ["The gradients are for atoms at rest. Vzz is the tensor's principal value of largest size. A coupling is the size of eQVzz/h, for the isotope's tabulated quadrupole moment Q (Stone, IAEA, INDC(NDS)-0833, 2021).", "The gradients are those of the magnetic state, whose order, uneven filling of the orbitals or slight distortion can give a site a gradient or an asymmetry that the structure's symmetry forbids. Where it makes a site's atoms differ, the largest is given. An NQR line leaves out the hyperfine field of that order, which would split it.", "The remaining notes are on the crystal's structure and ground state.", "A real form can lie above another if it is made at high pressure or temperature. DFT can also misrank two forms, as r²SCAN puts rutile above anatase, and hcp Co above bcc.", "In our tests on oxides, the gap in r²SCAN with a U missed measured ones by 0.5 eV on average, and was about as often too wide as too narrow.", "r²SCAN+U can choose the wrong magnetic order, or give one to a crystal that really has none."], "caution": "The crystal's structure or ground state is in some doubt; see the notes after the results.", "values": {"sites": {"Fe": {"Vzz_1e21_V_per_m2": 3.8, "asymmetry": 0.5}, "P": {"Vzz_1e21_V_per_m2": 0.37, "asymmetry": 0.75}, "O": {"Vzz_1e21_V_per_m2": 10.4, "asymmetry": 0.06, "Vzz_axis": "towards a neighbouring P", "isotope": "17O", "quadrupole_coupling_size_MHz": 6.44, "highest_NQR_line_MHz": 1.93}}}, "structure": {"cell": {"a": 5.327, "c": 11.759}, "sites": [["Fe", "3c", 0.5, 0, 0], ["P", "3d", 0.5, 0, 0.5], ["O", "12k", 0.1867, 0.4225, 0.7589]], "relaxed_in": "r²SCAN+U (U = 2.5 eV on Fe)", "starting_structure": "a calculated one from the Materials Project"}, "ground_state": {"method": "r²SCAN+U", "program": "dft", "energy_above_hull_meV_per_atom": 39, "magnetic_order": "antiferromagnetic"}, "notes_on_the_results": {"notes": ["Among the atoms of O, Vzz lies along 12 different directions.", "By Löwdin's projections, O's p orbital along the axis of Vzz holds 1.58 electrons, and the two across it 1.80 each on average. These counts move charge from anions to cations, so they compare only between sites with like neighbours, and to about 0.03 electron. In our tests such counts followed large changes of a gradient, but not always those of about 10%.", "The remaining notes are on the crystal's structure and ground state.", "The crystal lies 39 meV per atom above another structure of this formula, one from the Materials Project in space group P-1.", "Another structure of this formula, a measured one (COD 1518115) in space group P3_121, lies 23 meV per atom below the crystal."]}, "run_times": {"this_property": ["r²SCAN+U single point with electric field gradients (36 atoms, 98 k-points, spin-polarised): 30 s on 16 vCPUs (AMD EPYC).", "r²SCAN+U single point (36 atoms, 98 k-points, spin-polarised): 38 s on 16 vCPUs (AMD EPYC).", "Together these used 18 vCPU-minutes."]}}